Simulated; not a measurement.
{"formula": "Al2SiO5", "space_group": "Pnma", "property": "point defect", "of": {"defect": "Co on Al's site", "site": ["Al", "4a", 0, 0, 0]}, "method": {"name": "r²SCAN supercell at one k-point, searched from several starting structures in PBEsol, relaxed in VASP, given its energies by single points in our DFT code, corrected for its size, and set against HSE06's band edges", "program": "VASP 6.6.1 for the supercells' structures, with our DFT code for their energies, our DFT code for the band edges and the permittivity, and pydefect 0.10.1 for the correction", "known_error": "Twenty-nine levels of Ti to Cu, nearly all in tetrahedral semiconductors, were 0.2 eV from measured ones on average, but both in gaps of over 3.5 eV were 0.8 too high; formation energies were 0.5 eV off for Schottky and Frenkel pairs, nearly all in halides, and a like calculation of neutral oxygen vacancies was 0.8 eV off. All those tests but the oxygen vacancies' had VASP's energies for the supercells, and not our DFT code's. The cells weren't relaxed again in our DFT code, which would usually change the energies only slightly. A capture's relaxation and emission peak are more sensitive to that."}, "notes": ["Where Co has a partly filled d or f shell, its levels are less sure, since r²SCAN misplaces such a shell.", "An electron that might trap itself beside it wasn't sought. Only the nearest neighbours are listed, so longer bonds may be left out. HSE06 often makes so wide a gap too narrow, by a few tenths of an eV or, in the widest, by over 2 eV, so levels may lie further from one edge or both than is given, and one just inside the true gap may be missed. The edges' error also passes into the formation energies of charged states, and of those with a shallow or localised carrier.", "The remaining notes are on the crystal's structure and ground state.", "The gap in r²SCAN is typically 20 to 30% too narrow, by our tests."], "caution": "Some of these results are doubtful; see the notes after them.", "values": {"host_band_gap_eV": 7.07, "stable_charges": [1, 0, -1], "transition_levels": [{"charges": "+1/0", "above_valence_band_eV": 1.31, "below_conduction_band_eV": 5.76}, {"charges": "0/-1", "above_valence_band_eV": 3.56, "below_conduction_band_eV": 3.51}], "formation_energy_with_fermi_level_at_valence_band_top_eV": {"+2": -0.52, "+1": -0.65, "0": 0.66, "-1": 4.22, "-2": 11.31}, "formation_energy_with_fermi_level_in_mid_gap_eV": 0.66, "growth_for_these_energies": {"favours_the_defect": "most", "chemical_potentials_from_elements_at_0_K_eV": {"Co": -1.72, "Al": -6.63}, "in_equilibrium_with": ["O₂ gas at 1000 K and 1 bar", "solid SiO₂ from the Materials Project", "solid Co₃O₄ from the Materials Project"]}, "unpaired_electrons": {"+1": 1, "0": 0, "-1": 3}, "capture_of_a_carrier": {"charge_before": 1, "captures": "electron", "zero_phonon_line_eV": 5.76, "relaxation_energy_eV": 0.83, "mean_phonon_energy_meV": 96, "huang_rhys_factor": 8.6, "classical_barrier_to_nonradiative_capture_eV": 7.3, "emission_peak_if_radiative_eV": 4.93, "emission_width_at_300_K_eV": 0.68}}, "structure": {"cell": {"a": 7.68, "b": 5.767, "c": 7.499}, "sites": [["Al", "4a", 0, 0, 0], ["Al", "4c", 0.1549, 0.25, 0.3575], ["Si", "4c", 0.3403, 0.25, 0.8464], ["O", "4c", 0.0017, 0.25, 0.5231], ["O", "4c", 0.0665, 0.25, 0.1431], ["O", "4c", 0.4091, 0.25, 0.6399], ["O", "8d", 0.2227, 0.0143, 0.8742]], "relaxed_in": "r²SCAN", "starting_structure": "a measured one from the Crystallography Open Database"}, "ground_state": {"method": "r²SCAN", "program": "our DFT code", "energy_above_hull_meV_per_atom": 0, "magnetic_order": "none"}, "notes_on_the_results": {"notes": ["Charges from +2 to −2 were calculated, in a supercell of 64 atoms whose images lie 9.5 Å apart. There, at one mean-value k-point, away from Γ, VASP relaxed 28 defect structures with PBEsol, and then, with r²SCAN, the best at each charge that the defect held. A relaxation stops, often at its first step in the second functional, once it is predicted to gain under 4 meV more in the first or 8 meV in the second, and that gain is counted. One that runs out of steps may have up to 50 meV left. The size correction (after Kumagai and Oba) uses a static permittivity of 6.5 to 7.5 by axis. Of two sites it is on the one that is lowest at a charge of 0, by 2.01 eV in PBEsol. Its other charges were started only there, and on another site its levels may differ.", "Aligned by the mean electrostatic potential, HSE06's valence-band top lies 0.90 eV below r²SCAN's, and its conduction-band bottom 0.20 eV above r²SCAN's, whose gap is 5.97 eV with the supercell's settings. Unless it is said below, a deep level stays put while those edges move, so its depth changes by that edge's shift.", "The formation energies and levels are from single points in our DFT code with r²SCAN, at the same k-point, on the structures that VASP relaxed: the perfect cell's and the defect's at charges of +2, +1, 0, −1 and −2. The elements' energies are our DFT code's too, as the chemical potentials are. The structures, the spins, the orbitals that decide which states count and the relaxation that follows a capture are VASP's. So are r²SCAN's own gap and band edges above.", "At a charge of 0, it has 6 O at 1.91 to 1.94 Å, where Al had 6 O at 1.87 to 1.95 Å. At a charge of −1, with three unpaired electrons and 91% of the atoms' spin on one Co, it has 6 O at 2.03 to 2.08 Å, where Al had 6 O at 1.87 to 1.95 Å. At a charge of +1, with one unpaired electron and 65% of the atoms' spin on one Co, it has 6 O at 1.84 to 1.91 Å, where Al had 6 O at 1.87 to 1.95 Å.", "At a charge of +1 the defect can capture an electron from the conduction-band bottom, which frees 5.76 eV. The atoms then move, by 0.8 amu^½ Å in mass-weighted distance, and give 0.83 eV to phonons, so the emission peaks at 4.93 eV. Of that relaxation, 0.47 eV is the correction for the cell's size, mostly for the ions' polarisation beyond it. The motion and its forces are only those within the cell. By the forces that set off that motion, the phonons' mean energy is 96 meV, and so the Huang–Rhys factor is 8.6. That makes the band 0.67 eV wide at half its height in the cold, and 0.68 eV at 300 K. The two states' parabolas cross 7.3 eV up, which is the classical barrier to capture without light. Any error in HSE06's gap passes into these energies. Stiff modes rule the phonons' mean energy, so the Huang–Rhys factor is a lower bound. This isn't the light of a transition within Co's own d or f shells, which wasn't calculated. In our tests in GaN, this method's emission peaks were 0.15 to 0.9 eV too low.", "O₂ is taken as no richer than at 1000 K and 1 bar, and all else is at 0 K. With the Fermi level less than 0.65 eV above the valence-band top, or less than 2.85 eV below the conduction-band bottom, its energy is below zero, so it would form until it had pushed the Fermi level back.", "Another form of this crystal is 5 meV per atom lower, so this one may be unstable to a distortion that this supercell can't hold."]}, "run_times": {"this_property": ["Our DFT code, r²SCAN single point (32 atoms, 36 k-points): 11 s on 4 vCPUs (AMD EPYC).", "Our DFT code, HSE06 single point with band energies (32 atoms, 16 k-points, bands at 2 k-points): 62 s on 16 vCPUs (AMD EPYC).", "Our DFT code, r²SCAN single point with band energies (32 atoms, 54 k-points, bands at 4 k-points): 15 s on 4 vCPUs (AMD EPYC).", "Our DFT code, r²SCAN DFPT Γ-point phonons, permittivity and Born charges with their ground state (32 atoms, 36 k-points, further k-points of its own for the field's response): 47 s on 16 vCPUs (AMD EPYC).", "pydefect, finite-size charge corrections, 29 runs: 1 to 2 s each on 4 vCPUs (Intel Xeon), summing to 57 s.", "Our DFT code, r²SCAN single point, 6 runs (64 atoms, 1 k-point): from 10 s to 29 s (spin-polarised, charged cell) on 4 vCPUs (Intel Xeon), summing to 2.0 min.", "Its runs, timed or not, include those on the perfect crystal, and any on an element, but not those behind its hull of competing phases."]}}